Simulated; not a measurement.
{"formula": "Au3GaBi2", "space_group": "Imm2", "property": "orbital make-up of the electronic states", "method": {"name": "r²SCAN, with Löwdin's projections of the states", "program": "our DFT code", "known_error": "In our tests on 61 crystals, our DFT code and VASP agreed within 0.05 eV on a centre and 1 point on a share nine times in ten, but another choice of orbitals often changes a share by 10 to 60% of itself, and typically moves a centre by 0.1 eV, or by 0.3 for an early metal's d and 0.7 for a metal's p."}, "notes": ["Our DFT code projects the states on free atoms' orbitals, made orthogonal by Löwdin's method, and our own script averages over energy, so counts and shares are approximate.", "A shell's centre is the mean energy of the middle 80% of its filled states, over all its element's atoms, and its marks are the means around their 10% and 90% points. Its count includes its share of the bonds, so a formally empty shell has one too.", "Energies are from the Fermi level, and states are counted down to −12 eV, or −17 for Ga 4s, Ga 4p, Bi 6s and Bi 6p. A shell may have gaps between its marks, so its centre is a mean and needn't be a level. Weight in a distant band can pull a mark far out, and the centre too.", "Densities of states are of both spins, and are converged to about 5%, except beside narrow peaks and in dips. Those at the Fermi level are averaged over about 0.1 eV, so beside a steep edge they take in its tail.", "The rest of the states lies in shells that aren't named, such as most elements' outer s, or in no orbital, as between the atoms. Most metals' empty p shells aren't projected on, so their neighbours' counts and shares take in part of that weight.", "These states are calculated without spin–orbit coupling, which would split Au 5d and Bi 6p."], "structure": {"cell": {"a": 4.06, "b": 15.522, "c": 4.255}, "sites": [["Au", "2a", 0, 0, 0], ["Au", "4d", 0, 0.3756, 0.2845], ["Ga", "2b", 0, 0.5, 0.8787], ["Bi", "4d", 0, 0.1784, 0.3054]], "relaxed_in": "r²SCAN", "starting_structure": "a calculated one from the Alexandria database"}, "values": {"filled_shells": {"Au 5d": {"electrons_per_atom": 9.6, "centre_eV": -4.84, "lower_mark_eV": -6.0, "upper_mark_eV": -3.5}, "Ga 4s": {"electrons_per_atom": 1.5, "centre_eV": -6.31, "lower_mark_eV": -8.7, "upper_mark_eV": -1.1}, "Ga 4p": {"electrons_per_atom": 2.2, "centre_eV": -3.96, "lower_mark_eV": null, "upper_mark_eV": -0.6}, "Bi 6s": {"electrons_per_atom": 1.9, "centre_eV": -10.92, "lower_mark_eV": -12.5, "upper_mark_eV": -4.0}, "Bi 6p": {"electrons_per_atom": 3.1, "centre_eV": -3.36, "lower_mark_eV": -6.7, "upper_mark_eV": -0.6}}, "states_at_the_fermi_level_per_eV_per_atom": 0.38, "mean_states_per_eV_per_atom_in_ranges_from_the_fermi_level": {"−1.5 to 0 eV": 0.4, "−0.3 to 0 eV": 0.42, "0 to 0.3 eV": 0.33, "0 to 1.5 eV": 0.39}, "shares_at_the_fermi_level_percent": {"Bi 6p": 47, "Ga 4p": 15, "Au 5d": 12, "Ga 4s": 6, "Bi 6s": 2, "the rest": 17}, "states_at_the_fermi_level_per_eV_per_atom_of_its_element": {"Au 5d": 0.094, "Ga 4s": 0.14, "Ga 4p": 0.35, "Bi 6s": 0.028, "Bi 6p": 0.54}}, "ground_state": {"method": "r²SCAN", "program": "our DFT code", "energy_above_hull_meV_per_atom": 68, "magnetic_order": "none"}, "notes_on_the_results": {"notes": ["Part of Ga 4p lies far down, among the s bands, which pull its lower mark down to −8.6 eV, so that isn't given as a value.", "Within 1.5 eV of the Fermi level the density of states, per eV and atom and averaged over about 0.1 eV, is highest (0.45) at +1.20 eV. Within 1.5 eV of the Fermi level it is lowest (0.32) at +0.25 eV."]}, "run_times": {"this_property": ["Our DFT code, r²SCAN single point with density of states (6 atoms, 9×9×9 k-mesh, 17×17×17 k-mesh for the density of states): 49 s on 16 vCPUs (AMD EPYC)."]}}